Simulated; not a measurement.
{"film": "amorphous In–Ga oxide (In:Ga = 3:1)", "defect": "an oxygen vacancy", "method": "Plane-wave PAW DFT in VASP 6.6.1, with the potentials In_d, Ga_d_GW, Zn, O and H, at 450 eV, in a periodic amorphous cell of about 72 metal atoms, made self-consistent at the one k-point (¼, ¼, ¼). Each run begins with a rough one in PBEsol, which in a charged cell gives a BRMIX warning, as it starts from neutral atoms. Every run is a single point at a structure that r²SCAN relaxed in our DFT code, in a cell that a learned potential had quenched. A defect's structure is a minimum from a search about one site. It needn't be the lowest there, nor its charge the stable one. The cell has one defect for about 100 O, and a uniform background cancels any charge. Its O are matched to the perfect film's by the least movement, which also names any vacant site, and a distance from the defect is from the nearest of that site and its H. r²SCAN and LAK are meta-GGAs, and HSE06 is a screened hybrid. A quadrupole coupling, as NMR sees it, is C_Q = eQV_zz/h, where V_zz is the largest principal value in size of the electric field gradient at the nucleus, with the atoms at rest and no spin. η is that tensor's asymmetry, from 0 to 1, and near 1 the sign of C_Q means little. Q is 2.85783 for ²H, −25.58 for ¹⁷O, 772 for ¹¹⁵In, 107 for ⁷¹Ga and 122 for ⁶⁷Zn, in mb (Pyykkö, Mol. Phys. 116, 1328, 2018), the last good to 8%. The cores are frozen, so their polarisation is left out. The atoms described are any H, any hydroxyl's O, the nearest metal to any H on metal and, where electrons are trapped, the nearby metal or pair of metals whose spheres gain most s electrons in r²SCAN. Beside an H, those must also match the metals that hold the electrons in our DFT code. If that leaves no O or no metal, the most changed one is added, which is that within 4 Å whose 1s level the defect moves most, up or down. In, Ga and Zn count as bonded to O within 2.65, 2.35 and 2.5 Å, and to H within 2.45, 2.2 and 2.25, and H to O within 1.3.", "film's_making": "The film is modelled by 8 cubic, periodic and stoichiometric cells of 180 atoms, with no surface and no hydrogen of their own. A learned potential cooled each from a melt, at 10 K/ps from 1,900 to 700 K, at no pressure. r²SCAN relaxed the cells to zero pressure, though a cube keeps a shear stress of about 1 GPa, and aged them: it put a vacancy (neutral, and +2) or a proton at each O, or a hydride beside each metal atom, relaxed, undid that and relaxed again, and kept any form that was over 0.04 eV lower with no O–O or metal–metal bond. A wider search can still find lower ones. A sputtered or ALD film isn't made so, and its structure may differ.", "known_errors": "Against PySCF's r²SCAN with all electrons in 11 small molecules, the gradients at In, Ga and Zn were on average 10 to 12% too small with the usual potentials, and 2 to 4% with semicore ones, which free the next s and p shells. With either they were about 4% too small at O, and 3% too large at H. In four cells of amorphous InGaZnO₄, semicore potentials raised In's by 10%, Ga's by 9% and Zn's by 4%. No value here is corrected for that. In five defects' cells with the usual potentials, a cutoff of 600 eV or four k-points moved an element's in r²SCAN by under 1% on average. No larger cell was tried, and no second code has repeated a film.", "lab_check": "Against seven measured couplings of Zn, Ga and O in crystalline oxides and hydroxides, r²SCAN's median miss was 20%, which misses our bar of 15%, LAK's 20% and HSE06's 18%. r²SCAN's were 20 to 26% too small at three Ga, 43% at the one Zn, and up to 17% too large at three O. With semicore potentials, which we tried afterwards, its median miss was 18%. We found none at In or H, or in a film.", "series": "Quadrupole couplings: oxygen vacancies in amorphous In–Ga oxide (In:Ga = 3:1)", "cell": {"name": "cell 6, site 151", "atoms_with_no_defect": "In54 Ga18 O108", "side_Å": 13.28, "film's_density_g/cm³": 6.51}, "charge": "0", "metals_about_the_vacant_site_in_the_perfect_film": "In2Ga", "atoms_within_4_Å_of_the_defect_or_described_below,_by_their_numbers_in_this_cell,_xyz_in_Å": "the vacant site: 0.00 0.00 0.00; In 30: -0.89 0.83 -1.40; In 33: -0.79 0.47 1.85; Ga 58: 0.30 -2.11 -0.14; O 155: -1.12 -1.73 1.30; O 84: 1.71 -1.92 1.06; O 80: 0.66 2.27 -1.59; O 120: -1.33 -2.36 -1.22; O 148: -0.16 -0.27 -3.23; O 107: 1.51 -2.27 -1.82; O 114: -0.41 2.55 2.04; O 100: 1.40 0.76 2.90; O 79: -3.26 0.04 -0.99; In 9: 2.84 -0.36 1.85; In 16: -3.00 -1.78 0.09; O 76: -2.76 1.39 1.77; O 159: -2.07 2.81 -0.72; Ga 61: 1.78 3.09 -0.40; O 158: -1.18 -0.61 3.70; In 19: -0.24 -2.42 -3.13; O 117: 2.56 2.77 1.25", "about_this_form": ["In r²SCAN this form's highest filled level lies over the conduction edge or within 0.3 eV of it, so in a larger cell the band may take its electrons.", "The perfect film here is a lower form of the cell, to which the search for this defect led."], "nuclei": [{"nucleus": "¹⁷O of atom 155", "is": "the most changed O within 4 Å", "neighbours_(and_how_many_O_each_metal_has)": "Ga at 1.91 Å (4 O), Ga at 2.06 Å (5 O), In at 2.24 Å (6 O), In at 2.30 Å (5 O)", "from_the_defect_Å": 2.44, "in_the_perfect_film": "Ga at 1.86 Å (4 O), Ga at 2.09 Å (6 O), In at 2.19 Å (6 O), In at 2.40 Å (6 O)", "moved_from_there_Å": 0.18, "in_the_perfect_film_in_r²SCAN": {"C_Q_MHz": -2.24, "η": 0.78}, "C_Q_MHz": {"r²SCAN": -1.74, "LAK": -1.66, "HSE06": -1.73}, "η": {"r²SCAN": 0.05, "LAK": 0.12, "HSE06": 0.16}}, {"nucleus": "¹¹⁵In of atom 30", "is": "a metal with a share of the trapped electrons", "neighbours": "O at 2.12, 2.26, 2.41, 2.46 and 2.53 Å; nearest metal Ga at 3.24 Å", "from_the_defect_Å": 1.85, "in_the_perfect_film": "O at 2.09, 2.11, 2.18, 2.31, 2.31 and 2.40 Å; nearest metal Ga at 3.14 Å", "moved_from_there_Å": 0.23, "s_electrons_gained_in_r²SCAN": 0.14, "in_the_perfect_film_in_r²SCAN": {"C_Q_MHz": -87, "η": 0.27}, "C_Q_MHz": {"r²SCAN": -108, "LAK": -115, "HSE06": -120}, "η": {"r²SCAN": 0.79, "LAK": 0.72, "HSE06": 0.74}}, {"nucleus": "¹¹⁵In of atom 33", "is": "a metal with a share of the trapped electrons", "neighbours": "O at 2.12, 2.18, 2.18, 2.30 and 2.45 Å; nearest metal Ga at 3.12 Å", "from_the_defect_Å": 2.07, "in_the_perfect_film": "O at 2.12, 2.13, 2.15, 2.19, 2.39 and 2.40 Å; nearest metal Ga at 3.11 Å", "moved_from_there_Å": 0.12, "s_electrons_gained_in_r²SCAN": 0.06, "in_the_perfect_film_in_r²SCAN": {"C_Q_MHz": 182, "η": 0.3}, "C_Q_MHz": {"r²SCAN": -193, "LAK": -183, "HSE06": -202}, "η": {"r²SCAN": 0.4, "LAK": 0.51, "HSE06": 0.48}}], "other_atoms_within_4_Å": {"columns": "the atom (and its neighbours), its distance from the defect in Å, C_Q in MHz in the perfect film in r²SCAN, the same here in r²SCAN, LAK and HSE06, and η here in r²SCAN", "rows": ["Ga 58 (5 O, was 6 O) 2.13 21.3 -22.0 -22.2 -22.9 0.58", "O 84 (In2Ga) 2.78 4.99 5.85 5.39 6.11 0.23", "O 80 (In2Ga) 2.85 5.71 5.85 5.46 6.02 0.56", "O 120 (In3Ga) 2.97 -2.88 -2.95 -2.86 -3.04 0.49", "O 148 (In2Ga) 3.25 5.50 5.58 5.21 5.79 0.21", "O 107 (In3Ga) 3.28 -2.59 -2.95 -2.81 -3.00 0.60", "O 114 (In2Ga) 3.29 3.81 3.97 3.60 4.18 0.37", "O 100 (In2Ga2) 3.31 2.85 3.09 2.99 3.15 0.65", "O 79 (In3Ga) 3.40 1.56 2.59 2.41 2.90 0.23", "In 9 (5 O) 3.41 159 146 143 154 0.78", "In 16 (6 O) 3.49 212 173 172 181 0.96", "O 76 (In4) 3.56 -1.85 -1.54 -1.47 -1.60 0.49", "O 159 (In4) 3.56 -2.25 -2.39 -2.27 -2.53 0.26", "Ga 61 (4 O) 3.59 17.8 16.8 16.7 17.3 0.91", "O 158 (In2Ga) 3.94 5.46 5.41 5.05 5.65 0.36", "In 19 (6 O) 3.97 129 149 147 157 0.47", "O 117 (Ga3) 3.98 5.00 4.84 4.59 4.98 0.56"]}, "run_times": ["r²SCAN ground state, with core levels and field gradients, in VASP, 2 runs (179 to 180 atoms): 709 to 1,369 s each on 16 vCPUs (AMD EPYC).", "LAK ground state, with core levels and field gradients, in VASP (179 atoms): 866 s on 16 vCPUs (AMD EPYC).", "HSE06 ground state, with core levels and field gradients, in VASP (179 atoms): 3,952 s on 16 vCPUs (AMD EPYC)."]}